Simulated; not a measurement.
{"step": "NiH(tmeda)Cl* + H* → Ni(tmeda)Cl* + H2*", "abbreviations": {"tmeda": "tetramethylethylenediamine, C6H16N2"}, "face": "NiAl(110)", "about": "Part of a network of reactions for the thermal atomic layer deposition of NiAl on itself. The slab was cut from the crystal at rev-vdW-DF2's lattice (a = 2.881 Å), and is 6.2 Å thick, with its lowest 50% of atoms held and Al and Ni outermost. In rev-vdW-DF2 it had the lowest surface energy of 8 endings of 5 low-index faces that aren't polar, each in its smallest cell, at chemical potentials midway between those of the film's equilibria with its two neighbouring solids. In rev-vdW-DF2's tests of this slab with Cl, CO and an adatom, a finer k-mesh than the energies' moved an energy of adsorption by up to 0.02 eV (1.2%), a wider cell (where the site was the same) by 0.01 eV (1.1%), and more held layers by 0.04 eV (2.9%), where the percentages are of those energies' mean size.", "method": "Plane-wave PAW DFT in our DFT code. rev-vdW-DF2 made the structures and vibrations, from starts that learned potentials proposed, and r²SCAN+rVV10, optB88-vdW and RPBE are single points on those structures. optB88-vdW is close kin to rev-vdW-DF2, so their agreement shows little, and RPBE has no dispersion, so it binds large fragments too weakly. A star marks what is adsorbed. Each fragment is alone in its cell on a clean face, where a film that grows is crowded and rough. Energies are electronic, with no zero-point energy unless they say so. The slab is Al56Ni56, with its lowest 56 atoms held, in a cell of 1.64 nm² by 25 Å, with a dipole correction. Its k-mesh is 2×2 shifted for structures and 3×3 for energies, which are extrapolated from a Gaussian smearing of 0.2 eV. Each energy had a search for lower electronic states. rev-vdW-DF2's also tested for a magnet, and the other methods have spin only where it found one. Wavenumbers are with the slab held still, so by the reduced mass the stretch of a bond to one of its atoms is too low, by up to about half where that atom is much the lighter. Reactants and products are each at their lowest found, and apart, from runs that aren't among those timed here. For a metal complex that any cycle doses, a whole silane, H2, O2, O3 and N2O, that is only among the forms in which it lands from the gas. Atoms count as bonded within 1.22 times the sum of their covalent radii plus 0.1 Å, and hollows of different stacking aren't told apart.", "search": "The learned potential PET-MAD began 36 scans and 80 guesses with the bonds half made, and refined the lowest. Another learned potential climbed from 32 copies of the lowest tops. DFT tried 3 of the lowest paths, and a lower one may exist. Moves between sites and conformers are taken to be faster than the step. One calculator jumped between all these structures, which is the likely cause of any warning on its trajectory's energy.", "known_errors": ["Against 15 barriers of small molecules on Ru, Rh, Ir and NiAl, derived from measurements (three are those of functionals that match molecular beams, one of them RPBE), the mean absolute error was 0.41 eV (46% of the mean size) in rev-vdW-DF2, 0.50 (55%) in r²SCAN+rVV10, 0.35 (39%) in optB88-vdW and 0.16 (18%) in RPBE. On average rev-vdW-DF2 put the 7 from the gas 0.56 eV (77%) too low, the 5 splittings on the surface 0.29 eV (31%) too low and the 3 recombinations 0.28 eV (22%) too high. In rev-vdW-DF2, 29 differences between them of over 0.2 eV (0.87 on average) were 58% off, and 86% had the right sign. So rev-vdW-DF2 missed our pass mark (0.2 eV and 25%, with differences under 50% off and 85% right in sign). RPBE met it. Trends between faces are barely tested. No measured case had a halogen, a precursor or a large ligand, or was on Mo or a silicide.", "In all 26 whole reactions that were checked against tabulated enthalpies (of metal halides, carbonyls and RuO₄), all four methods put the way from the gaseous precursor to the film too far uphill, by a mean 1.6 to 1.9 eV a molecule (47% to 57% of the mean size). Their spread doesn't show this error, and how it's shared among the steps is unknown.", "A random 162 steps were searched again on PET-MAD alone, about three times as hard and from another seed. In rev-vdW-DF2 its top was over 0.1 eV lower (about 14% of a typical barrier) in 24, and that much higher in 11. Only 10 of the lower ones were converged saddles that lead to the products, and those were at most 0.5 eV lower.", "As a test of the program alone, VASP made r²SCAN+rVV10 single points on the same structures for 1099 steps of smaller fragments without spin. Its barriers differed from our DFT code's by a mean 0.004 eV (0.6% of their mean size), and by at most 0.03."], "outcome": "On the lowest proposed path DFT couldn't converge this step's saddle, so the barrier is only an estimate, which may be too high or too low. The top is no stationary point: DFT relaxed it with its reacting coordinates held where PET-MAD's path was highest, and with springs on any other bond within the adsorbate that was about to part. ", "reaction_energy_eV": {"rev-vdW-DF2": 0.7, "r²SCAN+rVV10": 0.96, "optB88-vdW": 0.61, "RPBE": 0.6, "range": "0.36 eV, 50% of their mean size (0.35 eV without RPBE)", "signs": "agree"}, "in_rev-vdW-DF2": {"apart": {"NiH(tmeda)Cl*": "Ni to 1 Al and 2 Ni; Cl to 1 Al; H to 1 Ni", "H*": "H to 1 Al and 2 Ni", "Ni(tmeda)Cl*": "Ni to 2 Al and 2 Ni; N to 1 Al; Cl to 1 Ni", "H2*": "no bond to the slab"}, "at_the_top": {"bonds_to_the_slab_Å": {"Ni1–Al(s)": [2.38, 2.43], "Ni1–Ni(s)": [2.44], "Cl26–Al(s)": [2.4], "H27–Ni(s)": [1.54], "H28–Ni(s)": [1.52]}, "own_bonds_Å": {"Ni1–N6": 2.12, "C2–N6": 1.48, "N6–C7": 1.48, "N6–C11": 1.49, "C11–C14": 1.51, "Ni1–N17": 2.29, "C14–N17": 1.48, "N17–C18": 1.47, "N17–C22": 1.48, "Ni1–Cl26": 2.52}, "bader_charge_e": -1.21, "bader_charges_e": {"Ni1": -0.33, "C2": 0.29, "N6": -0.93, "C7": 0.28, "C11": 0.3, "C14": 0.32, "N17": -0.94, "C18": 0.3, "C22": 0.3, "Cl26": -0.72}, "work_function_eV": {"clean": 4.87, "with_it": 3.63}, "d_band_centre_of_the_bonded_atoms_when_clean_eV": -1.54, "largest_move_of_a_slab_atom_Å": 0.17, "wavenumbers_cm-1": "875i 32 47 51 65 83 94 111 116 124 156 173 190 207 210 226 245 277 283 296 306 315 348 361 394 418 433 441 457 472 581 763 785 919 939 981 997 1005 1029 1055 1077 1081 1107 1141 1163 1194 1219 1227 1265 1272 1336 1370 1384 1385 1409 1414 1421 1424 1426 1431 1438 1442 1443 1446 1450 1461 1709 1845 2870 2877 2878 2879 2887 2896 2965 2974 2976 2986 2991 2999 3016 3035 3040 3044"}}, "notes": ["Whatever has over nine atoms other than H is in a wider cell than the rest. Each energy is taken against its own cell's clean slab.", "Past the top further bonds part, to give Ni(tmeda)* + H2* + Cl*, so the path doesn't end at the equation's products, and any backward rate follows only from detailed balance."], "run_times": ["a search for a fragment's poses with the learned potential PET-MAD (139 atoms): 1,006 s on 16 vCPUs (AMD EPYC).", "a search for a step's saddles with the learned potential PET-MAD (140 atoms): 4,832 s on 16 vCPUs (AMD EPYC).", "rev-vdW-DF2 search for a saddle and its ends in our DFT code, with the learned potential PET-MAD choosing the steps, 2 runs (140 atoms): 1,025 to 9,517 s each on 16 vCPUs (AMD EPYC, Intel Xeon).", "rev-vdW-DF2 relaxation of a slab in our DFT code (112 atoms): 39 s on 16 vCPUs (AMD EPYC).", "rev-vdW-DF2 single point on a slab in our DFT code, with a search for lower electronic states, 3 runs (112 to 140 atoms): 30 to 1,200 s each on 16 vCPUs (AMD EPYC, Intel Xeon).", "r²SCAN+rVV10 single point on a slab in our DFT code, with a search for lower electronic states, 2 runs (112 to 140 atoms): 181 to 515 s each on 16 vCPUs (AMD EPYC).", "optB88-vdW single point on a slab in our DFT code, with a search for lower electronic states, 2 runs (112 to 140 atoms): 49 to 117 s each on 16 vCPUs (AMD EPYC, Intel Xeon).", "RPBE single point on a slab in our DFT code, with a search for lower electronic states, 2 runs (112 to 140 atoms): 39 to 149 s each on 16 vCPUs (AMD EPYC, Intel Xeon).", "searches for saddles and their ends with a learned potential, and not DFT (140 atoms): 13 s on one shared H100.", "rev-vdW-DF2 force constants of an adsorbate by finite differences in our DFT code, 5 runs (140 atoms): 1,023 to 2,196 s each on 16 vCPUs (AMD EPYC, Intel Xeon)."]}